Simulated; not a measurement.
{"formula": "SrLaIr4", "space_group": "F-43m", "property": "magnetic ground state among collinear orders", "method": {"name": "r²SCAN", "program": "dft", "known_error": "On metals with no moment on V to Ni or in an f shell in our tests, it told rightly whether a magnet has a net moment or is an antiferromagnet in 4 of 7, gave moments to 7 of 18 that have no magnetic order, and made weak magnets' moments several times too large. Its competing phases and elements may have used one too. Put on one zero, their energies agreed within 0.13 meV per atom in nine of ten, but about one magnetic run in fifty ended in another state."}, "notes": ["The moments are spins alone, and a site's is that within a sphere whose radius is about 0.4 of its atom's shortest bond.", "The values with spin–orbit coupling rest on a further run, with no atom moved and the spins started along c. All the others leave it out."], "caution": "Some of these results are doubtful; see the notes after them.", "structure": {"cell": {"a": 7.701}, "sites": [["Sr", "4a", 0, 0, 0], ["La", "4c", 0.25, 0.25, 0.25], ["Ir", "16e", 0.6251, 0.6251, 0.6251]], "relaxed_in": "r²SCAN", "starting_structure": "a calculated one from the Alexandria database"}, "values": {"magnetic_order": "ferromagnetic", "kind_of_order_is_decided_in_this_method": false, "net_moment_μB_per_formula_unit": 0.26, "magnetisation_T": 0.026, "site_moments_μB": {"Ir": 0.07}, "spin_polarisation_at_fermi_level_percent": -22, "with_spin_orbit": {"net_spin_moment_μB_per_formula_unit": 0.0}, "without_it_on_the_same_k_points": {"net_spin_moment_μB_per_formula_unit": 0.16}, "list_of_orders": [{"order": "parallel spins", "energy_meV_per_magnetic_atom": 0}, {"order": "no moments", "energy_meV_per_magnetic_atom": 0.4}]}, "ground_state": {"method": "r²SCAN", "program": "dft", "energy_above_hull_meV_per_atom": 17}, "notes_on_the_results": {"notes": ["By their coarse meshes of k-points, the list's energies can be several meV off.", "The polarisation is averaged over about 0.1 eV, and is negative since it favours the minority spin.", "The magnetic order is undecided, since the lowest states are too close to rank with confidence. The values are for one of them. DFT often gives a metal weak moments that the real one lacks, so this one's may not be real.", "This is the lowest state found from seven collinear starts. The list's distances and energies, per Ir, are from rougher runs with fewer k-points, on the structure relaxed from parallel spins. With the full k-points, and relaxed only where that promised a gain, the best other state lies 0.2 meV per Ir higher.", "Its states at the Fermi level have no value with spin–orbit coupling, since the ground state and the further runs with it and without it don't all have the same net moment, which may or may not be the coupling's doing.", "The moments vanish in a run with spin–orbit coupling, so the magnetic order that is given may exist only without it."]}}